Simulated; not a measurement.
{"step": "iPr-dad* → 2 CH3CH(CH3)NCH*", "abbreviations": {"iPr-dad": "1,4-diisopropyl-1,4-diazabutadiene, C8H16N2"}, "face": "CoSi₂(111)", "about": "Part of a network of reactions for the thermal atomic layer deposition of CoSi2 on itself. The slab was cut from the crystal at rev-vdW-DF2's lattice (a = 5.349 Å), and is 10.7 Å thick, with its lowest 50% of atoms held and Si outermost. In rev-vdW-DF2 it had the lowest surface energy of 18 endings of 9 low-index faces that aren't polar, each in its smallest cell, at chemical potentials midway between those of the film's equilibria with its two neighbouring solids. In rev-vdW-DF2's tests of this slab with Cl, CO and an adatom, a finer k-mesh than the energies' moved an energy of adsorption by up to 0.02 eV (1.6%), a wider cell (where the site was the same) by 0.01 eV (1.2%), and more held layers by 0.09 eV (7.5%), where the percentages are of those energies' mean size.", "method": "Plane-wave PAW DFT in our DFT code. rev-vdW-DF2 made the structures and vibrations, from starts that learned potentials proposed, and r²SCAN+rVV10, optB88-vdW and RPBE are single points on those structures. optB88-vdW is close kin to rev-vdW-DF2, so their agreement shows little, and RPBE has no dispersion, so it binds large fragments too weakly. A star marks what is adsorbed. Each fragment is alone in its cell on a clean face, where a film that grows is crowded and rough. Energies are electronic, with no zero-point energy unless they say so. The slab is Co48Si96, with its lowest 72 atoms held, in a cell of 1.49 nm² by 30 Å, with a dipole correction. Its k-mesh is 2×2 shifted for structures and 3×3 shifted for energies, which are extrapolated from a Gaussian smearing of 0.2 eV. Each energy had a search for lower electronic states. rev-vdW-DF2's also tested for a magnet, and the other methods have spin only where it found one. Wavenumbers are with the slab held still, so by the reduced mass the stretch of a bond to one of its atoms is too low, by up to about half where that atom is much the lighter. Reactants and products are each at their lowest found, and apart, from runs that aren't among those timed here. Free molecules and solids were relaxed in rev-vdW-DF2 too, in cells and meshes of their own, and each method has one cutoff for them and the slab. Atoms count as bonded within 1.22 times the sum of their covalent radii plus 0.1 Å, and hollows of different stacking aren't told apart.", "search": "The learned potential PET-MAD began 18 scans and 40 guesses with the bonds half made, and refined the lowest, which it also tried at 24 other places. Another learned potential climbed from 32 copies of the lowest tops. DFT tried 4 of the lowest paths, and a lower one may exist. Moves between sites and conformers are taken to be faster than the step. One calculator jumped between all these structures, which is the likely cause of any warning on its trajectory's energy.", "known_errors": ["Against 15 barriers of small molecules on Ru, Rh, Ir and NiAl, derived from measurements (three are those of functionals that match molecular beams, one of them RPBE), the mean absolute error was 0.41 eV (46% of the mean size) in rev-vdW-DF2, 0.50 (55%) in r²SCAN+rVV10, 0.35 (39%) in optB88-vdW and 0.16 (18%) in RPBE. On average rev-vdW-DF2 put the 7 from the gas 0.56 eV (77%) too low, the 5 splittings on the surface 0.29 eV (31%) too low and the 3 recombinations 0.28 eV (22%) too high. In rev-vdW-DF2, 29 differences between them of over 0.2 eV (0.87 on average) were 58% off, and 86% had the right sign. So rev-vdW-DF2 missed our pass mark (0.2 eV and 25%, with differences under 50% off and 85% right in sign). RPBE met it. Trends between faces are barely tested. No measured case had a halogen, a precursor or a large ligand, or was on Mo or a silicide.", "A random 162 steps were searched again on PET-MAD alone, about three times as hard and from another seed. In rev-vdW-DF2 its top was over 0.1 eV lower (about 14% of a typical barrier) in 24, and that much higher in 11. Only 10 of the lower ones were converged saddles that lead to the products, and those were at most 0.5 eV lower.", "As a test of the program alone, VASP made r²SCAN+rVV10 single points on the same structures for 1099 steps of smaller fragments without spin. Its barriers differed from our DFT code's by a mean 0.004 eV (0.6% of their mean size), and by at most 0.03."], "outcome": "The top is a saddle that was converged on DFT's forces, with a negative curvature along its mode. DFT relaxations from its two sides gave the structures before and after it. Those could stop at 0.05 eV/Å, so either may be a shelf and no true minimum.", "top_above_the_reactants_eV": {"rev-vdW-DF2": 0.94, "r²SCAN+rVV10": 0.94, "optB88-vdW": 1.02, "RPBE": 0.78, "range": "0.24 eV, 26% of their mean size (0.08 eV without RPBE)"}, "top_above_the_free_molecule_eV": {"rev-vdW-DF2": -1.6, "r²SCAN+rVV10": -2.12, "optB88-vdW": -1.53, "RPBE": 0.52, "range": "2.64 eV, 183% of their mean size (0.59 eV without RPBE)", "signs": "differ, but only by RPBE's"}, "reaction_energy_eV": {"rev-vdW-DF2": -0.09, "r²SCAN+rVV10": -0.11, "optB88-vdW": -0.06, "RPBE": -0.63, "range": "0.57 eV, 256% of their mean size (0.05 eV without RPBE)", "signs": "agree"}, "rates": {"about": "By transition-state theory, at kT/h over the highest in free energy of the top and the two sides, with no tunnelling, diffusion or count of equivalent paths. Where two fragments meet, a constant is per site, and is to be multiplied by both coverages. The adsorbate's atoms vibrate harmonically on a rigid slab, with imaginary modes and those under 50 cm⁻¹ raised to that, which understates the entropy of what is loosely bound.", "°C": [200, 300, 400], "forward": {"rev-vdW-DF2_zero_point_change_to_the_top_eV": -0.11, "rev-vdW-DF2_prefactor_over_the_top_at_300_°C_per_s": "1.7e+13", "log10_rate_constant_per_s": {"rev-vdW-DF2": [4.2, 5.9, 7.0], "r²SCAN+rVV10": [4.3, 5.9, 7.1], "optB88-vdW": [3.4, 5.2, 6.4], "RPBE": [6.0, 7.3, 8.2], "range": [2.6, 2.1, 1.8], "range_without_RPBE": [0.9, 0.7, 0.7]}}, "backward": {"rev-vdW-DF2_zero_point_change_to_the_top_eV": -0.02, "rev-vdW-DF2_prefactor_over_the_top_at_300_°C_per_s": "9.1e+11", "log10_rate_constant_per_s": {"rev-vdW-DF2": [1.2, 3.1, 4.4], "r²SCAN+rVV10": [1.1, 3.0, 4.3], "optB88-vdW": [0.7, 2.7, 4.1], "RPBE": [-2.8, -0.2, 1.6], "range": [4.0, 3.3, 2.8], "range_without_RPBE": [0.5, 0.4, 0.3]}}, "from_the_gas": {"about": "Of an ideal gas that is trapped at every collision, and then either leaves or takes this step, on 15 sites a nm².", "collisions_per_site_and_s_at_10_Pa": [6800.0, 6200.0, 5700.0], "log10_chance_per_collision": {"rev-vdW-DF2": [0.0, 0.0, 0.0], "r²SCAN+rVV10": [0.0, 0.0, 0.0], "optB88-vdW": [0.0, 0.0, 0.0], "RPBE": [-12.8, -11.7, -11.0], "range": [12.8, 11.7, 11.0], "range_without_RPBE": [0.0, 0.0, 0.0]}}}, "in_rev-vdW-DF2": {"apart": {"iPr-dad*": "N to 1 Co and 1 Si (×2)", "CH3CH(CH3)NCH*": "C to 1 Co; N to 1 Si"}, "along_the_path": {"before": {"eV_against_the_top_on_the_structures_mesh": -0.16, "parting_C12–C14_Å": 1.58, "bonded": "N to 1 Co and 1 Si; C to 1 Co and 1 Si (×2); N to 1 Si"}, "top": {"eV_against_the_top_on_the_structures_mesh": 0.0, "parting_C12–C14_Å": 1.95, "bonded": "N to 1 Co and 1 Si; C to 1 Co and 1 Si (×2); N to 1 Si"}, "after": {"eV_against_the_top_on_the_structures_mesh": -0.84, "parting_C12–C14_Å": 3.26, "bonded": "N to 1 Co and 1 Si; C to 1 Co and 1 Si; C to 1 Co; N to 1 Si"}}, "at_the_top": {"bonds_to_the_slab_Å": {"N11–Si(s)": [1.86], "N11–Co(s)": [2.07], "C12–Si(s)": [1.97], "C12–Co(s)": [2.15], "C14–Co(s)": [2.07], "C14–Si(s)": [2.23], "N16–Si(s)": [1.78]}, "own_bonds_Å": {"C1–C5": 1.52, "C5–C7": 1.53, "C5–N11": 1.51, "N11–C12": 1.4, "C14–N16": 1.39, "N16–C17": 1.47, "C17–C19": 1.53, "C17–C23": 1.52}, "bader_charge_e": -1.92, "bader_charges_e": {"C1": 0.01, "C5": 0.29, "C7": 0.02, "N11": -1.3, "C12": -0.2, "C14": 0.11, "N16": -1.37, "C17": 0.35, "C19": 0.02, "C23": 0.01}, "work_function_eV": {"clean": 5.15, "with_it": 4.06}, "d_band_centre_of_the_bonded_atoms_when_clean_eV": -1.25, "largest_move_of_a_slab_atom_Å": 0.23, "wavenumbers_cm-1": "339i 53 60 79 95 107 115 148 179 208 231 233 250 262 293 313 343 399 401 430 462 490 520 570 611 673 786 837 857 880 900 908 913 924 939 955 1058 1102 1108 1118 1127 1141 1151 1173 1239 1265 1290 1294 1317 1337 1346 1350 1365 1368 1421 1426 1431 1432 1443 1444 1446 1452 2882 2900 2919 2926 2933 2936 2938 2992 2999 3003 3006 3007 3010 3010 3016 3023", "structure_Å": "C1 0.00 0.00 3.27; H2 -0.18 -0.89 3.89; H3 0.89 -0.21 2.65; H4 0.22 0.84 3.94; C5 -1.25 0.24 2.43; H6 -1.50 -0.69 1.90; C7 -2.44 0.64 3.30; H8 -2.63 -0.14 4.05; H9 -3.35 0.75 2.69; H10 -2.25 1.59 3.82; N11 -1.09 1.26 1.33; C12 0.00 2.16 1.36; H13 0.68 1.96 2.19; C14 -0.30 4.08 1.30; H15 0.41 4.33 2.11; N16 -1.62 4.40 1.58; C17 -2.08 4.57 2.97; H18 -1.57 3.78 3.56; C19 -1.67 5.94 3.50; H20 -0.58 6.10 3.41; H21 -1.94 6.05 4.56; H22 -2.17 6.74 2.93; C23 -3.59 4.37 3.05; H24 -3.93 4.48 4.09; H25 -4.12 5.12 2.44; H26 -3.88 3.37 2.69; Co(s) -0.08 1.02 -0.46; Si(s) -2.40 1.17 0.00; Si(s) 1.01 2.98 -0.12; Co(s) -0.08 4.82 -0.63; Si(s) -2.36 4.84 0.01"}}, "notes": ["Whatever has over nine atoms other than H is in a wider cell than the rest. Each energy is taken against its own cell's clean slab.", "No barrier was sought between the gas and its adsorbed state."], "run_times": ["a search for a fragment's poses with the learned potential PET-MAD (170 atoms): 1,778 s on 16 vCPUs (AMD EPYC).", "a search for a step's saddles with the learned potential PET-MAD (170 atoms): 3,608 s on 16 vCPUs (AMD EPYC).", "rev-vdW-DF2 search for a saddle and its ends in our DFT code, with the learned potential PET-MAD choosing the steps, 2 runs (170 atoms): 586 to 1,206 s each on 16 vCPUs (AMD EPYC).", "rev-vdW-DF2 relaxation of a slab in our DFT code (144 atoms): 66 s on 16 vCPUs (AMD EPYC).", "rev-vdW-DF2 single point on a slab in our DFT code, with a search for lower electronic states, 3 runs (144 to 170 atoms): 41 to 750 s each on 16 vCPUs (AMD EPYC).", "r²SCAN+rVV10 single point on a slab in our DFT code, with a search for lower electronic states, 2 runs (144 to 170 atoms): 256 to 444 s each on 16 vCPUs (AMD EPYC, Intel Xeon).", "optB88-vdW single point on a slab in our DFT code, with a search for lower electronic states, 2 runs (144 to 170 atoms): 76 to 200 s each on 16 vCPUs (AMD EPYC).", "RPBE single point on a slab in our DFT code, with a search for lower electronic states, 2 runs (144 to 170 atoms): 65 to 91 s each on 16 vCPUs (AMD EPYC).", "searches for saddles and their ends with a learned potential, and not DFT (170 atoms): 21 s on one shared H100.", "rev-vdW-DF2 force constants of an adsorbate by finite differences in our DFT code, 5 runs (170 atoms): 784 to 2,357 s each on 16 vCPUs (AMD EPYC, Intel Xeon)."]}